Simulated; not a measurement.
{"formula": "LuVO4", "space_group": "I4_1/amd", "property": "the electronic and static permittivities, Born charges and optical vibrations at Γ", "method": {"name": "the dielectric response, starting from the crystal as relaxed in PBEsol", "program": "our DFT code", "run_in": "PBEsol", "as_run": ["Our DFT code calculated the response to a field and the vibrations at Γ by perturbation theory in PBEsol, for the relaxed crystal."], "by_quantity": ["birefringence: PBEsol, of the electrons alone, at long wavelengths; in size", "refractive index: PBEsol, of the electrons alone, at long wavelengths"], "in_general": "Perturbation theory gives the electronic permittivity and, except in most magnets, the Born charges. Where it can't take the ground state's functional, another stands in. Harmonic vibrations give the ions' part. Against measurements, r²SCAN's electronic permittivity was typically 5% off (HSE06's 2%), at worst 31% high or 66% low, and the top frequency 3%. Across 120 crystals, r²SCAN's static permittivity was typically 4% off below 20, and 21% above. Our DFT code gives the electrons' response and force constants. A repeat uses VASP. Our own scripts take slopes where runs give only forces or Berry phases, impose symmetry and sum rules, find the modes, and apply Gonze and Lee's formulas."}, "notes": ["Our DFT code calculated the response to a field and the vibrations at Γ by perturbation theory in PBEsol, for the relaxed crystal."], "structure": {"origin_choice": 2, "cell": {"a": 7.006, "c": 6.176}, "sites": [["Lu", "4a", 0, 0.75, 0.125], ["V", "4b", 0, 0.25, 0.375], ["O", "16h", 0, 0.0626, 0.1987]], "relaxed_in": "PBEsol", "starting_structure": "a measured one from the Crystallography Open Database"}, "values": {"electronic_permittivity": 4.49, "static_permittivity": 12.1, "refractive_index": 2.12, "birefringence": 0.195, "lowest_optical_vibration_at_Γ_in_cm⁻¹": 93, "highest_vibration_at_Γ_without_the_longitudinal_shift_in_cm⁻¹": 906, "highest_vibration_at_Γ_with_the_longitudinal_shift_in_cm⁻¹": 955}, "notes_on_the_results": {"notes": ["Electronic permittivity ε∞, with the ions held: 4.21 in the plane of a and b and 5.05 along c, with a mean of 4.49. Well below the gap and above the vibrations, the mean gives a refractive index of 2.120, and the birefringence is 0.195, with the higher index for a field along c.", "Born charges in e, as means over directions: Lu +4.34, V +3.81 (principal values +3.36, +3.36 and +4.71), O −2.04 (principal values −3.88, −1.46 and −0.77).", "Static permittivity, with the ions free and the cell held: 9.86 in the plane of a and b and 16.5 along c, with a mean of 12.1. Of the 7.58 that the ions add to the mean, 3.22 comes from the vibration at 189 cm⁻¹ (kinetic energy 50% O, 37% Lu and 12% V), 2.11 from that at 177 cm⁻¹ (37% O, 32% Lu and 31% V) and 1.00 from that at 793 cm⁻¹ (69% O and 31% V). The polar vibrations' mean frequency, weighted by what each adds and taken over inverse squares, is 210 cm⁻¹.", "Optical vibrations at Γ, without the longitudinal shift, run from 93 to 906 cm⁻¹, and number 33. The lowest one's kinetic energy is 100% O, and the highest one's 100% O. With the field that a long polar wave brings, the highest frequency in any direction is 955 cm⁻¹, and that vibration's kinetic energy is 67% O and 33% V."]}, "run_times": {"this_calculation": ["Our DFT code, PBEsol DFPT Γ-point phonons, permittivity and Born charges with their ground state (12 atoms, 5×5×5 k-mesh, 5×5×5 k-mesh for the density and further k-points of its own for the field's response): 12 s on 16 vCPUs (AMD EPYC)."]}}